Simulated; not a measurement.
{"step": "Si(CH3)2(OC(CH3)(CHC(CH3)(O)))* → Si(CH3)(OC(CH3)(CHC(CH3)(O)))* + CH3*", "face": "Cu(111)", "about": "Part of a network of reactions for the thermal atomic layer deposition of Cu on itself. The slab was cut from the crystal at rev-vdW-DF2's lattice (a = 3.608 Å), and is 6.2 Å thick, with its lowest 50% of atoms held. In rev-vdW-DF2's tests of this slab with Cl, CO and an adatom, a finer k-mesh than the energies' moved an energy of adsorption by up to 0.02 eV (1.4%), a wider cell (where the site was the same) by 0.03 eV (2.2%), and more held layers by 0.04 eV (3.0%), where the percentages are of those energies' mean size.", "method": "Plane-wave PAW DFT in our DFT code. rev-vdW-DF2 made the structures and vibrations, from starts that learned potentials proposed, and r²SCAN+rVV10, optB88-vdW and RPBE are single points on those structures. optB88-vdW is close kin to rev-vdW-DF2, so their agreement shows little, and RPBE has no dispersion, so it binds large fragments too weakly. A star marks what is adsorbed. Each fragment is alone in its cell on a clean face, where a film that grows is crowded and rough. Energies are electronic, with no zero-point energy unless they say so. The slab is Cu100, with its lowest 50 atoms held, in a cell of 1.41 nm² by 22.5 Å, with a dipole correction. Its k-mesh is 2×2 shifted for structures and 3×3 shifted for energies, which are extrapolated from a Gaussian smearing of 0.2 eV. Each energy had a search for lower electronic states. rev-vdW-DF2's also tested for a magnet, and the other methods have spin only where it found one. Wavenumbers are with the slab held still, so by the reduced mass the stretch of a bond to one of its atoms is too low, by up to about half where that atom is much the lighter. Reactants and products are each at their lowest found, and apart, from runs that aren't among those timed here. Atoms count as bonded within 1.22 times the sum of their covalent radii plus 0.1 Å, and hollows of different stacking aren't told apart.", "search": "The learned potential PET-MAD began 18 scans and 40 guesses with the bonds half made, and refined the lowest, which it also tried at 24 other places. Another learned potential climbed from 32 copies of the lowest tops. DFT tried 4 of the lowest paths, and a lower one may exist. Moves between sites and conformers are taken to be faster than the step. One calculator jumped between all these structures, which is the likely cause of any warning on its trajectory's energy.", "known_errors": ["Against 15 barriers of small molecules on Ru, Rh, Ir and NiAl, derived from measurements (three are those of functionals that match molecular beams, one of them RPBE), the mean absolute error was 0.41 eV (46% of the mean size) in rev-vdW-DF2, 0.50 (55%) in r²SCAN+rVV10, 0.35 (39%) in optB88-vdW and 0.16 (18%) in RPBE. On average rev-vdW-DF2 put the 7 from the gas 0.56 eV (77%) too low, the 5 splittings on the surface 0.29 eV (31%) too low and the 3 recombinations 0.28 eV (22%) too high. In rev-vdW-DF2, 29 differences between them of over 0.2 eV (0.87 on average) were 58% off, and 86% had the right sign. So rev-vdW-DF2 missed our pass mark (0.2 eV and 25%, with differences under 50% off and 85% right in sign). RPBE met it. Trends between faces are barely tested. No measured case had a halogen, a precursor or a large ligand, or was on Mo or a silicide.", "A random 162 steps were searched again on PET-MAD alone, about three times as hard and from another seed. In rev-vdW-DF2 its top was over 0.1 eV lower (about 14% of a typical barrier) in 24, and that much higher in 11. Only 10 of the lower ones were converged saddles that lead to the products, and those were at most 0.5 eV lower.", "As a test of the program alone, VASP made r²SCAN+rVV10 single points on the same structures for 1099 steps of smaller fragments without spin. Its barriers differed from our DFT code's by a mean 0.004 eV (0.6% of their mean size), and by at most 0.03."], "outcome": "The top is a saddle that was converged on DFT's forces, with a negative curvature along its mode. DFT relaxations from its two sides gave the structures before and after it. Those could stop at 0.05 eV/Å, so either may be a shelf and no true minimum.", "top_above_the_reactants_eV": {"rev-vdW-DF2": 1.18, "r²SCAN+rVV10": 1.17, "optB88-vdW": 1.24, "RPBE": 1.39, "range": "0.22 eV, 18% of their mean size (0.07 eV without RPBE)"}, "reaction_energy_eV": {"rev-vdW-DF2": 0.88, "r²SCAN+rVV10": 0.75, "optB88-vdW": 0.96, "RPBE": 1.08, "range": "0.33 eV, 36% of their mean size (0.21 eV without RPBE)", "signs": "agree"}, "rates": {"about": "By transition-state theory, at kT/h over the highest in free energy of the top and the two sides, with no tunnelling, diffusion or count of equivalent paths. Where two fragments meet, a constant is per site, and is to be multiplied by both coverages. The adsorbate's atoms vibrate harmonically on a rigid slab, with imaginary modes and those under 50 cm⁻¹ raised to that, which understates the entropy of what is loosely bound.", "°C": [200, 300, 400], "forward": {"rev-vdW-DF2_zero_point_change_to_the_top_eV": -0.08, "rev-vdW-DF2_prefactor_over_the_top_at_300_°C_per_s": "9.4e+12", "log10_rate_constant_per_s": {"rev-vdW-DF2": [1.2, 3.3, 4.8], "r²SCAN+rVV10": [1.4, 3.4, 4.9], "optB88-vdW": [0.6, 2.8, 4.4], "RPBE": [-1.0, 1.5, 3.3], "range": [2.4, 1.9, 1.6], "range_without_RPBE": [0.8, 0.6, 0.5]}}, "backward": {"rev-vdW-DF2_zero_point_change_to_the_top_eV": 0.02, "rev-vdW-DF2_prefactor_over_the_top_at_300_°C_per_s": "2.3e+12", "log10_rate_constant_per_s": {"rev-vdW-DF2": [8.9, 9.5, 9.9], "r²SCAN+rVV10": [7.8, 8.6, 9.1], "optB88-vdW": [9.2, 9.8, 10.1], "RPBE": [8.9, 9.5, 9.9], "range": [1.4, 1.2, 1.0], "range_without_RPBE": [1.4, 1.2, 1.0]}}}, "in_rev-vdW-DF2": {"apart": {"Si(CH3)2(OC(CH3)(CHC(CH3)(O)))*": "O to 1 Cu; Si to 2 Cu", "CH3*": "C to 3 Cu", "Si(CH3)(OC(CH3)(CHC(CH3)(O)))*": "Si to 3 Cu; O to 1 Cu"}, "along_the_path": {"before": {"eV_against_the_top_on_the_structures_mesh": -1.15, "parting_Si15–C20_Å": 1.9, "bonded": "O to 1 Cu; Si to 2 Cu"}, "top": {"eV_against_the_top_on_the_structures_mesh": 0.0, "parting_Si15–C20_Å": 2.78, "bonded": "O to 1 Cu; Si to 3 Cu; C to 1 Cu"}, "after": {"eV_against_the_top_on_the_structures_mesh": -0.02, "parting_Si15–C20_Å": 3.27, "bonded": "O to 1 Cu; Si to 3 Cu; C to 2 Cu"}}, "at_the_top": {"bonds_to_the_slab_Å": {"O6–Cu(s)": [2.21], "Si15–Cu(s)": [2.28, 2.36, 2.6], "C20–Cu(s)": [2.08]}, "own_bonds_Å": {"C1–C5": 1.51, "C5–O6": 1.25, "C5–C7": 1.46, "C7–C9": 1.37, "C9–C10": 1.49, "C9–O14": 1.35, "O14–Si15": 1.71, "Si15–C16": 1.88}, "bader_charge_e": -0.1, "bader_charges_e": {"C1": -0.01, "C5": 0.88, "O6": -1.13, "C7": -0.07, "C9": 0.57, "C10": 0.01, "O14": -1.35, "Si15": 1.68, "C16": -0.71, "C20": -0.3}, "work_function_eV": {"clean": 5.04, "with_it": 4.1}, "d_band_centre_of_the_bonded_atoms_when_clean_eV": -2.45, "largest_move_of_a_slab_atom_Å": 0.37, "wavenumbers_cm-1": "121i 36 45 68 78 81 94 103 121 129 140 144 147 173 183 207 222 228 260 354 363 392 474 508 551 583 611 641 665 680 732 772 800 838 942 965 991 996 1010 1144 1169 1219 1256 1318 1333 1349 1355 1384 1391 1393 1396 1402 1406 1413 1505 1580 2764 2826 2931 2932 2953 2974 2989 3010 3023 3026 3044 3073 3084", "structure_Å": "C1 0.00 0.00 3.42; H2 -0.15 -1.06 3.15; H3 -0.87 0.59 3.11; H4 0.09 0.05 4.52; C5 1.26 0.54 2.80; O6 1.26 1.67 2.26; C7 2.44 -0.30 2.85; H8 2.28 -1.38 2.95; C9 3.72 0.16 3.02; C10 4.14 1.58 3.21; H11 4.75 1.90 2.34; H12 3.30 2.26 3.31; H13 4.81 1.63 4.09; O14 4.73 -0.72 3.13; Si15 5.56 -1.65 1.96; C16 6.70 -2.53 3.17; H17 7.48 -1.81 3.47; H18 6.14 -2.84 4.06; H19 7.19 -3.39 2.71; C20 3.85 -3.83 2.12; H21 3.06 -4.61 2.01; H22 3.44 -3.15 2.88; H23 4.73 -4.35 2.54; Cu(s) 1.71 1.73 0.10; Cu(s) 4.24 -2.79 0.37; Cu(s) 5.57 -0.51 -0.02; Cu(s) 6.85 -2.72 -0.03"}}, "notes": ["Whatever has over nine atoms other than H is in a wider cell than the rest. Each energy is taken against its own cell's clean slab."], "run_times": ["a search for a fragment's poses with the learned potential PET-MAD (123 atoms): 907 s on 16 vCPUs (AMD EPYC).", "a search for a step's saddles with the learned potential PET-MAD (123 atoms): 2,028 s on 16 vCPUs (Intel Xeon).", "rev-vdW-DF2 search for a saddle and its ends in our DFT code, with the learned potential PET-MAD choosing the steps, 2 runs (123 atoms): 1,634 to 2,458 s each on 16 vCPUs (AMD EPYC, Intel Xeon).", "rev-vdW-DF2 relaxation of a slab in our DFT code (100 atoms): 52 s on 16 vCPUs (AMD EPYC).", "rev-vdW-DF2 single point on a slab in our DFT code, with a search for lower electronic states, 3 runs (100 to 123 atoms): 53 to 1,019 s each on 16 vCPUs (AMD EPYC, Intel Xeon).", "r²SCAN+rVV10 single point on a slab in our DFT code, with a search for lower electronic states, 2 runs (100 to 123 atoms): 388 to 404 s each on 16 vCPUs (Intel Xeon).", "optB88-vdW single point on a slab in our DFT code, with a search for lower electronic states, 2 runs (100 to 123 atoms): 138 to 140 s each on 16 vCPUs (AMD EPYC, Intel Xeon).", "RPBE single point on a slab in our DFT code, with a search for lower electronic states, 2 runs (100 to 123 atoms): 48 to 256 s each on 16 vCPUs (AMD EPYC, Intel Xeon).", "searches for saddles and their ends with a learned potential, and not DFT (123 atoms): 38 s on one shared H100.", "rev-vdW-DF2 force constants of an adsorbate by finite differences in our DFT code, 4 runs (123 atoms): 1,086 to 2,082 s each on 16 vCPUs (AMD EPYC, Intel Xeon)."]}